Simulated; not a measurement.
{"formula": "BaZnF4", "space_group": "Cmc2_1", "property": "orbital make-up of the electronic states", "method": {"name": "r²SCAN, with Löwdin's projections of the states", "program": "our DFT code", "known_error": "In our tests on 61 crystals, our DFT code and VASP agreed within 0.05 eV on a centre and 1 point on a share nine times in ten, but another choice of orbitals often changes a share by 10 to 60% of itself, and typically moves a centre by 0.1 eV, or by 0.3 for an early metal's d and 0.7 for a metal's p."}, "notes": ["Our DFT code projects the states on free atoms' orbitals, made orthogonal by Löwdin's method, and our own script averages over energy, so counts and shares are approximate.", "A shell's centre is the mean energy of the middle 80% of its filled states, over all its element's atoms, and its marks are the means around their 10% and 90% points. Its count includes its share of the bonds, so a formally empty shell has one too.", "What a shell has below the lowest energy that is counted, as in the 2s bands of N, O and F, is left out, so its count can be short.", "In our tests against measurement (in arXiv:1505.05245 and arXiv:2007.11150), r²SCAN put the d states of Zn and Cd 1.6 to 3.2 eV too high.", "Energies are from the valence-band top, and states are counted down to −12 eV, or −17 for Ba 5p and Zn 3d. A shell may have gaps between its marks, so its centre is a mean and needn't be a level. Weight in a distant band can pull a mark far out, and the centre too.", "The shares of the highest filled and the lowest empty state are means over any states that are degenerate with them. Those within 0.3 eV can differ, since a flatter band nearby can outweigh that state.", "The empty d shell of Ba is projected on for the shares, and not for the counts.", "The d shell of Ba is wide enough to take in part of the neighbours' states, so its weight in the filled states can be too high.", "These states are calculated without spin–orbit coupling, which would split Ba 5p.", "The remaining notes are on the crystal's structure and ground state.", "The gap of a halide in r²SCAN is typically 25 to 35% too narrow, by our tests."], "caution": "Some of these results are doubtful; see the notes after them.", "values": {"filled_shells": {"Ba 5p": {"electrons_per_atom": 5.9, "centre_eV": -9.38, "lower_mark_eV": -9.5, "upper_mark_eV": -8.2}, "Zn 3d": {"electrons_per_atom": 10.0, "centre_eV": -2.98, "lower_mark_eV": -4.4, "upper_mark_eV": -0.8}, "F 2p": {"electrons_per_atom": 5.8, "centre_eV": -2.31, "lower_mark_eV": -4.3, "upper_mark_eV": -1.0}}, "shares_within_0.3_eV_of_the_valence_band_top_percent": {"F 2p": 59, "Zn 3d": 39, "the rest": 1}, "shares_within_0.3_eV_of_the_conduction_band_bottom_percent": {"F 2p": 6, "Ba 5d": 2, "the rest": 92}, "shares_of_the_highest_filled_state_percent": {"F 2p": 60, "Zn 3d": 39, "the rest": 1}, "shares_of_the_lowest_empty_state_percent": {"F 2p": 4, "Ba 5d": 1, "the rest": 94}}, "structure": {"cell": {"a": 4.212, "b": 14.5, "c": 5.822}, "sites": [["Ba", "4a", 0, 0.1464, 0], ["Zn", "4a", 0, 0.4121, 0.0375], ["F", "4a", 0, 0.0779, 0.5483], ["F", "4a", 0, 0.3012, 0.2396], ["F", "4a", 0, 0.3311, 0.7672], ["F", "4a", 0, 0.4718, 0.3612]], "relaxed_in": "r²SCAN", "starting_structure": "a measured one from the Crystallography Open Database"}, "ground_state": {"method": "r²SCAN", "program": "our DFT code", "energy_above_hull_meV_per_atom": 2, "magnetic_order": "none"}, "notes_on_the_results": {"notes": ["The highest energy at which Ba 5p holds most of the states is −9.16 eV, and the next band begins 3.80 eV above that.", "The rest of the states lies in shells that aren't named, such as most elements' outer s, or in no orbital, as between the atoms. At the conduction-band bottom it is so large that the named shells are a poor description. Most metals' empty p shells aren't projected on, so their neighbours' counts and shares take in part of that weight."]}, "run_times": {"this_property": ["Our DFT code, r²SCAN single point with density of states, 2 runs (12 atoms, 180 k-points, 1,960-point k-mesh for the density of states): 50 to 60 s each on 16 vCPUs (Intel Xeon).", "Of these, the runs added for the analysis of the shells used 16 vCPU-minutes.", "Of these, the runs added for the analysis of the band edges used 13 vCPU-minutes."]}}